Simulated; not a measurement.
{"formula": "AsI3", "space_group": "R-3", "property": "the band gap in the modified Becke–Johnson potential, a semilocal stand-in for a hybrid", "method": {"name": "the mBJ potential, starting from the crystal as relaxed in r²SCAN+rVV10", "program": "VASP 6.6.1", "run_in": "mBJ", "in_general": "Tran and Blaha's potential (2009) is made for gaps. It is self-consistent on the ground state's structure and magnetic order, without spin–orbit coupling. In our tests against measured gaps, it erred by 0.2 eV without bias for 29 common s–p semiconductors, where r²SCAN was 0.55 too low. mBJ averaged 0.7 too low for wide-gap insulators, 0.4 for empty d shells and 1.3 for copper(I). Open d shells can be far off. VASP gives the potential and its levels, and our own scripts find the band edges.", "caveats": ["The authors of mBJ fitted its two parameters to the measured band gaps of 23 solids, and this crystal may have been among them."]}, "values": {"band_gap_in_mBJ_in_eV": 2.46, "excess_of_the_least_direct_gap_over_the_band_gap_in_mBJ_in_eV": 0.05}, "structure": {"cell": {"a": 7.156, "c": 20.419}, "sites": [["As", "6c", 0, 0, 0.1824], ["I", "18f", 0.0055, 0.3251, 0.7495]], "relaxed_in": "r²SCAN+rVV10", "starting_structure": "a measured one from the Crystallography Open Database"}, "notes_on_the_results": {"notes": ["Band gap in mBJ, by VASP, on the structure that r²SCAN+rVV10 gave: 2.46 eV, indirect, from a point near k = (0.18, −0.12, 0.83) to a point near k = (0, 0, 0.67). At their nearest, the two edges' k-points lie 0.17 Å⁻¹ apart. The least direct gap is 2.50 eV, at a point near k = (0.23, −0.17, 0.5). Here k is in the reciprocal axes of the conventional cell.", "The potential's strength c, which follows from the cell's mean of |∇ρ|/ρ, is 1.24. Becke and Johnson's own potential has c = 1.", "Band gap in r²SCAN+rVV10 itself, by our DFT code in the ground state: 2.33 eV, indirect, from a point near k = (0.19, −0.11, 0.67) to a point near k = (0.24, −0.1, 0.24)."]}, "run_times": {"this_calculation": ["VASP, mBJ ground state and band-edge search (8 atoms, 50 k-points): 2.1 min on 16 vCPUs (AMD EPYC)."]}}